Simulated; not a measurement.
{"formula": "YbRu2O6", "space_group": "P-31m", "property": "orbital make-up of the electronic states", "method": {"name": "r²SCAN, with Löwdin's projections of the states", "program": "our DFT code", "known_error": "In our tests on 61 crystals, our DFT code and VASP agreed within 0.05 eV on a centre and 1 point on a share nine times in ten, but another choice of orbitals often changes a share by 10 to 60% of itself, and typically moves a centre by 0.1 eV, or by 0.3 for an early metal's d and 0.7 for a metal's p."}, "notes": ["Our DFT code projects the states on free atoms' orbitals, made orthogonal by Löwdin's method, and our own script averages over energy, so counts and shares are approximate.", "A shell's centre is the mean energy of the middle 80% of its filled states, over all its element's atoms, and its marks are the means around their 10% and 90% points. Its count includes its share of the bonds, so a formally empty shell has one too.", "What a shell has below the lowest energy that is counted, as in the 2s bands of N, O and F, is left out, so its count can be short.", "Energies are from the valence-band top, and states are counted down to −12 eV. A shell may have gaps between its marks, so its centre is a mean and needn't be a level. Weight in a distant band can pull a mark far out, and the centre too.", "The shares of the highest filled and the lowest empty state are means over any states that are degenerate with them. Those within 0.3 eV can differ, since a flatter band nearby can outweigh that state.", "The rest of the states lies in shells that aren't named, such as most elements' outer s, or in no orbital, as between the atoms. Most metals' empty p shells aren't projected on, so their neighbours' counts and shares take in part of that weight.", "The d shell of Yb is wide enough to take in part of the neighbours' states, so its weight in the filled states can be too high.", "These states are calculated without spin–orbit coupling, which would split Yb 4f.", "The remaining notes are on the crystal's structure and ground state.", "r²SCAN binds trivalent Yb too weakly, by about 0.6 eV for each Yb atom beyond its usual error, and divalent YbCl₂ by 0.4, in our tests against measurement. It also puts Yb's filled 4f levels too high, which narrows the gap of a compound of divalent Yb or closes it.", "Beside the open 4f shell of trivalent Ce, Eu or Yb, the gap in r²SCAN usually opens at the 4f levels, and was 4 to 8 times too narrow in our tests on five oxides.", "The magnetic orders were compared without spin–orbit coupling, which is strong on Ru, and can change which is lowest.", "r²SCAN can choose the wrong magnetic order, or give one to a crystal that really has none."], "caution": "The crystal's structure or ground state is in some doubt; see the notes after the results.", "structure": {"cell": {"a": 5.081, "c": 4.868}, "sites": [["Yb", "1a", 0, 0, 0], ["Ru", "2d", "1/3", "2/3", 0.5], ["O", "6k", 0.3546, 0, 0.2777]], "relaxed_in": "r²SCAN", "starting_structure": "a guess, made by putting other elements into another crystal's structure, and relaxing or resizing it with learned potentials"}, "values": {"filled_shells": {"Yb 5d": {"electrons_per_atom": 1.0, "centre_eV": -4.54, "lower_mark_eV": -6.8, "upper_mark_eV": -1.5}, "Yb 4f": {"electrons_per_atom": 13.2, "centre_eV": -1.59, "lower_mark_eV": -2.5, "upper_mark_eV": -0.8}, "Ru 4d": {"electrons_per_atom": 5.7, "centre_eV": -4.3, "lower_mark_eV": -7.0, "upper_mark_eV": -0.7}, "O 2p": {"electrons_per_atom": 4.8, "centre_eV": -4.07, "lower_mark_eV": -6.6, "upper_mark_eV": -1.6}}, "shares_within_0.3_eV_of_the_valence_band_top_percent": {"Ru 4d": 50, "O 2p": 26, "Yb 4f": 21, "Yb 5d": 1, "the rest": 2}, "shares_within_0.3_eV_of_the_conduction_band_bottom_percent": {"Yb 4f": 70, "Ru 4d": 18, "O 2p": 11, "the rest": 1}, "shares_of_the_highest_filled_state_percent": {"Ru 4d": 56, "O 2p": 30, "Yb 4f": 12, "the rest": 2}, "shares_of_the_lowest_empty_state_percent": {"Yb 4f": 78, "Ru 4d": 16, "O 2p": 5, "the rest": 1}}, "ground_state": {"method": "r²SCAN", "program": "our DFT code", "energy_above_hull_meV_per_atom": 9, "magnetic_order": "antiferromagnetic", "kind_of_order_is_decided_in_this_method": false}, "notes_on_the_results": {"notes": ["The remaining notes are on the crystal's structure and ground state.", "The magnetic order is undecided, since the states that were compared may fill their orbitals differently.", "An earlier run with moments ended about 51 meV per atom below the ground state that is given, in a state of the electrons that the final runs didn't find again. So the crystal's energy is probably too high by about that, and the differences between its magnetic orders are in doubt.", "In its magnetic order, a distortion strains the crystal by up to 1.3% and shifts atoms by up to 0.07 Å, which is averaged out in the structure that is given."]}, "run_times": {"this_property": ["Our DFT code, r²SCAN single point with density of states (18 atoms, 175 k-points, 1,053-point k-mesh for the density of states, spin-polarised): 4.5 min on 16 vCPUs (Intel Xeon)."]}}